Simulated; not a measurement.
{"formula": "Ge3(BF4)F5", "space_group": "P2_1/c", "property": "electric field gradients and quadrupole couplings", "method": {"name": "r²SCAN+rVV10", "program": "dft", "known_error": "In our tests on 74 crystals, 83 quadrupole couplings of various elements lay typically 10% from the measured ones, and within 25% four times in five, though small ones can be far off."}, "notes": ["The gradients are for atoms at rest. Vzz is the tensor's principal value of largest size. A coupling is the size of eQVzz/h, for the isotope's tabulated quadrupole moment Q (Stone, IAEA, INDC(NDS)-0833, 2021). A site's number counts its element's sites in the structure's order.", "The remaining notes are on the crystal's structure and ground state.", "The gap of a halide in r²SCAN+rVV10 is typically 25 to 35% too narrow, by our tests."], "caution": "Some of these results are doubtful; see the notes after them.", "values": {"sites": {"Ge1": {"Vzz_1e21_V_per_m2": -14.4, "asymmetry": 0.32, "isotope": "73Ge", "quadrupole_coupling_size_MHz": 68.2, "highest_NQR_line_MHz": 11.3}, "Ge2": {"Vzz_1e21_V_per_m2": -15.4, "asymmetry": 0.52, "isotope": "73Ge", "quadrupole_coupling_size_MHz": 72.7, "highest_NQR_line_MHz": 11.9}, "Ge3": {"Vzz_1e21_V_per_m2": -17.1, "asymmetry": 0.31, "isotope": "73Ge", "quadrupole_coupling_size_MHz": 81.1, "highest_NQR_line_MHz": 13.4}, "B": {"Vzz_1e21_V_per_m2": -0.34, "asymmetry": 0.91, "Vzz_axis": "at 17° to its shortest bond (to F)", "isotope": "11B", "quadrupole_coupling_size_MHz": 0.337, "highest_NQR_line_MHz": 0.19}, "F1": {"Vzz_1e21_V_per_m2": 11.0, "asymmetry": 0.47}, "F2": {"Vzz_1e21_V_per_m2": 11.7, "asymmetry": 0.1}, "F3": {"Vzz_1e21_V_per_m2": 13.1, "asymmetry": 0.4}, "F4": {"Vzz_1e21_V_per_m2": 11.2, "asymmetry": 0.44}, "F5": {"Vzz_1e21_V_per_m2": 11.4, "asymmetry": 0.27}, "F6": {"Vzz_1e21_V_per_m2": 14.6, "asymmetry": 0.08}, "F7": {"Vzz_1e21_V_per_m2": 14.2, "asymmetry": 0.2}, "F8": {"Vzz_1e21_V_per_m2": 14.4, "asymmetry": 0.06}, "F9": {"Vzz_1e21_V_per_m2": 14.5, "asymmetry": 0.07}}}, "structure": {"cell": {"a": 9.659, "b": 7.467, "c": 10.111, "beta": 97.38}, "sites": [["Ge", "4e", 0.0756, 0.181, 0.1951], ["Ge", "4e", 0.1932, 0.6627, 0.0518], ["Ge", "4e", 0.3224, 0.0915, 0.9437], ["B", "4e", 0.4195, 0.5657, 0.8079], ["F", "4e", 0.0239, 0.6297, 0.9041], ["F", "4e", 0.0666, 0.753, 0.1611], ["F", "4e", 0.1836, 0.1265, 0.7824], ["F", "4e", 0.1815, 0.6029, 0.4644], ["F", "4e", 0.2119, 0.2689, 0.5396], ["F", "4e", 0.3427, 0.0794, 0.3509], ["F", "4e", 0.3568, 0.6113, 0.6767], ["F", "4e", 0.4092, 0.7118, 0.892], ["F", "4e", 0.4433, 0.0183, 0.6962]], "relaxed_in": "r²SCAN+rVV10", "starting_structure": "a guess, made by putting other elements into another crystal's structure, and relaxing or resizing it with learned potentials"}, "ground_state": {"method": "r²SCAN+rVV10", "program": "dft", "energy_above_hull_meV_per_atom": 7, "magnetic_order": "none"}, "notes_on_the_results": {"notes": ["By Löwdin's projections, B's p orbital along the axis of Vzz holds 0.52 electrons, and the two across it 0.51 each on average. These counts move charge from anions to cations, so they compare only between sites with like neighbours, and to about 0.03 electron. In our tests an imbalance of under 0.2 electron followed the gradient poorly.", "Where the asymmetry is near 1, Vzz's sign and axis say little."]}, "run_times": {"this_property": ["r²SCAN+rVV10 single point with electric field gradients (52 atoms, 54 k-points): 29 s on 16 vCPUs (AMD EPYC).", "r²SCAN+rVV10 single point (52 atoms, 54 k-points): 47 s on 16 vCPUs (AMD EPYC).", "Together these used 20 vCPU-minutes."]}}